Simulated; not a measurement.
{"material": "TiGe₂ on GaAs(001)", "family": "semiconductors under one contact", "design": {"semiconductor": "GaAs", "face": "(001)", "contact": "TiGe2"}, "name": "TiGe₂ on GaAs(001)", "semiconductor": "GaAs", "semiconductor_face": "(001)", "contact": "TiGe2", "contact_structure": "C54", "contact_space_group": "Fddd", "spin": "none, so any magnetic order is left out", "terminating_element": null, "segregated_element": null, "method": "Periodic cells of alternating semiconductor and contact, each with two interfaces and its own orientation of the contact, which takes the strain. The learned potential PET-MAD chose each cell's endings and arrangement. Our DFT code then relaxed all but the semiconductor's middle in r²SCAN (PAW, 480 eV). A barrier joins r²SCAN's Fermi level to the bulk's HSE06 band edges through the electrostatic potential in that middle, with spin–orbit coupling in the valence edge. It and the interface energy are means of the cell's two interfaces. The interface energy is against the bulk semiconductor and the strained contact, whose strain energy is the learned potential's, at the chemical potentials given, and against the pure element for any added atoms. A relaxation has settled once its forces are under 0.12 eV/Å and the next step promises under 0.03 eV, or once they are under 0.35 eV/Å and two steps have gained under 0.03 eV.", "check_against_measurements": {"summary": "The calculated electron barriers were compared with 84 published values, for cleanly laid metals and a few silicides on 16 semiconductors, and their difference between two semiconductors under one contact was 0.42 eV off (root mean square), or 0.38 eV without two partly finished cases. Diamond, SiC, GaN and ZnO were then set aside, as their barriers had been 0.6 to 1.2 eV off in separate checks of changing the contact, and on the other eleven it was 0.30 eV off, against 0.58 eV for predicting none, with barriers that were 0.16 eV too low on average, and nearly 0.4 eV on ZnS, ZnTe and CdTe. The difference between two contacts on one III–V crystal was worse than predicting none, and so was that between two nitrides or other such compounds on Si or Ge. On Ge, counting a later comparison, six of the seven contacts that were calculated under 0.35 eV measure 0.49 to 0.60. The ordered alloys, InAs, GaSb, AlSb, AlP, BP, BAs, BeTe, CdSe, the polar faces of CdS, compound contacts on any of these but Si and Ge, hole barriers, interface energies and the effect of changing the face are unchecked.", "properties": {"electron barrier": {"bar": "missed, with an error in a change of 0.42 eV, against a bar of 0.40 and 1.50 for predicting no change, once two partly finished cases are counted", "least_change_taken_as_resolved": "0.45 eV"}}, "failed": {"a barrier's change between two contacts on one III–V crystal": "an error in a change of 0.22 eV, against a bar of 0.40 and 0.17 for predicting no change", "a barrier's change between two nitrides or other such compounds on Si or Ge": "an error in a change of 0.36 eV, against a bar of 0.40 and 0.26 for predicting no change"}}, "notes": ["with one cell, the barrier is that of the arrangement found, and another search could give a different one", "arsenic's chemical potential is against its layers as r²SCAN relaxed them, which lie much further apart than in grey arsenic", "every interface is clean and at 0 K; the search lets the outer 3 to 4 Å of each crystal mix, which for a reactive metal can take up most or all of the contact, as that may be only 11 Å thick", "the search is short and can miss the lowest arrangement, and the barriers have no image lowering or band bending", "the k-mesh is shifted to leave out the zone's centre, so states at a band's very edge aren't sampled; a negative barrier means that the Fermi level lies in the band, and its size is rough", "VASP supplied the band edges' small steps from the k-mesh to the true extrema, and the spin–orbit shift"], "caution": "Some of these results are doubtful; see the notes after them.", "electron_barrier_eV": 0.47, "hole_barrier_eV": 0.75, "hse06_band_gap_eV": 1.23, "interface_energy_J_per_m2": 0.86, "values_are": "means over the cells", "cells_without_a_result": 0, "barrier_standard_error_eV": 0.14, "barrier_standard_error_is": "from the 0.14 eV by which such a contact's cells usually scatter", "chemical_potentials_against_the_elements_eV": {"Ga": -0.45, "As": -0.45, "Ti": -0.6, "Ge": -0.3}, "cells": [{"contact_face": "(111)", "contact_strains_percent": [1.1, -2.1], "area_angstrom2": 96.5, "formula": "As53Ga48Ge54Ti36", "electron_barrier_eV": 0.47, "hole_barrier_eV": 0.75, "interface_energy_J_per_m2": 0.86, "k_mesh": [4, 2, 1], "largest_force_eV_per_angstrom": 0.085, "relaxation_settled": true, "thickest_mixed_layer_angstrom": 0.7, "contact_atoms": 90, "contact_atoms_over_3.6_angstrom_from_the_semiconductors": 56, "structure_from_the_learned_potential": {"lattice_angstrom": [[8.019, 0.0, 0.0], [0.0, 12.029, 0.0], [2.618, -3.37, 38.452]], "species": ["Ge", "Ge", "Ge", "Ge", "Ge", "Ge", "Ge", "Ge", "Ge", "Ge", "Ge", "Ge", "Ti", "Ti", "Ti", "Ti", "Ti", "Ti", "Ti", "Ti", "Ge", "As", "As", "As", "Ti", "As", "Ti", "Ge", "As", "As", "Ga", "Ga", "Ga", "Ga", "Ga", "Ga", "As", "As", "As", "As", "As", "As", "Ga", "Ga", "Ga", "Ga", "Ga", "Ga", "As", "As", "As", "As", "As", "As", "Ga", "Ga", "Ga", "Ga", "Ga", "Ga", "As", "As", "As", "As", "As", "As", "Ga", "Ga", "Ga", "Ga", "Ga", "Ga", "As", "As", "As", "As", "As", "As", "Ga", "Ga", "Ga", "Ga", "Ga", "Ga", "As", "As", "As", "As", "As", "As", "Ga", "Ga", "Ga", "Ga", "Ga", "Ga", "As", "As", "As", "As", "As", "As", "Ga", "Ga", "Ga", "Ga", "Ga", "Ga", "As", "As", "As", "As", "As", "As", "Ga", "Ga", "Ga", "Ga", "Ga", "Ga", "As", "As", "As", "Ti", "Ti", "As", "As", "Ge", "Ge", "Ge", "Ge", "Ti", "Ti", "Ti", "Ti", "Ti", "Ti", "Ti", "Ti", "Ge", "Ge", "Ge", "Ge", "Ge", "Ge", "Ge", "Ge", "Ge", "Ge", "Ge", "Ge", "Ge", "Ge", "Ge", "Ge", "Ti", "Ti", "Ti", "Ti", "Ti", "Ti", "Ti", "Ti", "Ge", "Ge", "Ge", "Ge", "Ge", "Ge", "Ge", "Ge", "Ge", "Ge", "Ge", "Ge", "Ge", "Ge", "Ge", "Ge", "Ti", "Ti", "Ti", "Ti", "Ti", "Ti", "Ti", "Ti", "Ge", "Ge", "Ge", "Ge"], "cartesian_positions_angstrom": [[7.794, 0.263, -15.499], [3.828, 3.272, -15.468], [3.819, 9.273, -15.354], [7.777, 6.291, -15.332], [2.229, 1.212, -15.142], [6.264, 4.148, -15.029], [2.201, 7.157, -14.98], [6.219, 10.162, -14.911], [1.544, 4.35, -14.138], [5.515, 1.473, -14.13], [1.534, 10.279, -14.005], [5.537, 7.398, -13.958], [7.98, 2.307, -13.945], [3.919, 5.348, -13.888], [3.851, 11.421, -13.884], [7.941, 8.343, -13.695], [7.018, 11.536, -12.946], [3.156, 2.146, -12.904], [3.035, 8.242, -12.87], [7.031, 5.113, -12.792], [1.35, 0.405, -12.618], [4.798, 3.792, -12.075], [0.65, 6.749, -11.768], [4.818, 0.361, -11.669], [1.98, 4.354, -11.601], [7.782, 2.919, -11.472], [6.064, 7.766, -11.4], [4.122, 10.003, -11.362], [7.882, 9.792, -11.331], [3.82, 6.352, -11.302], [2.101, 1.923, -10.367], [6.096, 5.37, -10.256], [1.99, 10.01, -10.022], [6.187, 1.79, -9.927], [5.996, 9.93, -9.697], [1.926, 6.305, -9.664], [2.012, 0.07, -8.672], [1.923, 4.023, -8.675], [6.054, 7.742, -8.58], [5.882, 3.793, -8.473], [6.126, 11.941, -8.388], [2.017, 8.229, -8.334], [7.962, 3.992, -7.154], [3.982, 0.023, -7.141], [3.874, 4.031, -7.115], [4.099, 8.01, -7.077], [7.969, 8.011, -7.053], [0.132, 0.008, -7.052], [3.982, 2.013, -5.7], [4.0, 6.011, -5.674], [4.026, 10.045, -5.697], [8.037, 2.02, -5.679], [8.015, 5.981, -5.688], [8.025, 10.024, -5.658], [6.015, 10.024, -4.253], [6.015, 2.005, -4.253], [6.015, 6.015, -4.253], [2.005, 10.024, -4.253], [2.005, 2.005, -4.253], [2.005, 6.015, -4.253], [6.015, 0.0, -2.835], [6.015, 4.01, -2.835], [6.015, 8.019, -2.835], [2.005, 12.029, -2.835], [2.005, 4.01, -2.835], [2.005, 8.019, -2.835], [0.0, 8.019, -1.418], [0.0, 0.0, -1.418], [0.0, 4.01, -1.418], [4.01, 8.019, -1.418], [4.01, 0.0, -1.418], [4.01, 4.01, -1.418], [0.0, 10.024, 0.0], [0.0, 2.005, 0.0], [0.0, 6.015, 0.0], [4.01, 10.024, 0.0], [4.01, 2.005, 0.0], [4.01, 6.015, 0.0], [2.005, 6.015, 1.418], [2.005, 10.024, 1.418], [2.005, 2.005, 1.418], [6.015, 6.015, 1.418], [6.015, 10.024, 1.418], [6.015, 2.005, 1.418], [2.005, 8.019, 2.835], [2.005, 12.029, 2.835], [2.005, 4.01, 2.835], [6.015, 8.019, 2.835], [6.015, 12.029, 2.835], [6.015, 4.01, 2.835], [4.01, 4.01, 4.253], [4.01, 8.019, 4.253], [4.01, 0.0, 4.253], [8.019, 4.01, 4.253], [8.019, 8.019, 4.253], [8.019, 0.0, 4.253], [4.003, 5.978, 5.727], [4.022, 10.047, 5.698], [4.043, 2.015, 5.696], [7.975, 5.969, 5.682], [8.01, 10.028, 5.613], [8.059, 2.043, 5.681], [1.955, 10.105, 7.025], [6.072, 10.002, 7.075], [1.944, 5.959, 7.088], [6.062, 2.102, 7.108], [2.045, 2.054, 7.123], [6.016, 5.884, 7.178], [1.83, 8.067, 8.32], [6.252, 0.065, 8.455], [5.958, 7.951, 8.468], [1.771, 0.047, 8.526], [2.019, 4.001, 8.624], [6.06, 3.946, 8.804], [4.033, 11.944, 9.288], [3.825, 8.017, 9.625], [7.929, 8.014, 9.869], [3.819, 4.24, 10.278], [7.688, 0.803, 10.408], [0.289, 3.703, 10.393], [4.133, 10.07, 10.777], [0.612, 6.072, 11.209], [3.949, 1.443, 11.312], [1.989, 11.854, 11.369], [5.859, 3.051, 11.382], [0.065, 9.997, 11.374], [3.094, 6.622, 11.469], [5.925, 6.735, 12.511], [2.164, 9.503, 12.527], [6.033, 0.647, 12.596], [1.994, 3.716, 12.643], [0.25, 1.924, 12.748], [4.25, 4.873, 12.941], [0.197, 7.808, 13.014], [4.252, 10.894, 13.084], [7.548, 4.928, 13.74], [3.527, 1.844, 13.847], [7.473, 10.86, 13.853], [3.469, 7.807, 13.948], [5.829, 8.893, 13.949], [5.919, 2.945, 14.04], [1.838, 11.929, 14.04], [1.877, 5.844, 14.212], [1.074, 2.925, 15.093], [5.133, 5.959, 15.108], [1.07, 8.961, 15.15], [5.097, 11.981, 15.215], [7.549, 0.863, 15.474], [3.552, 3.87, 15.51], [7.539, 6.847, 15.531], [3.532, 9.865, 15.548], [6.682, 9.842, 16.415], [2.686, 6.844, 16.502], [6.704, 3.883, 16.46], [2.673, 0.885, 16.445], [5.041, 7.898, 16.815], [1.044, 4.876, 16.821], [5.054, 1.932, 16.797], [1.028, 10.946, 16.775], [0.235, 1.898, 17.754], [4.234, 10.92, 17.796], [0.235, 7.894, 17.787], [4.252, 4.889, 17.797], [6.62, 11.939, 18.077], [2.586, 8.944, 18.094], [6.609, 5.934, 18.119], [2.602, 2.925, 18.123], [5.783, 8.934, 19.059], [1.776, 5.924, 19.078], [5.796, 2.942, 19.082], [1.781, 11.956, 19.065], [0.194, 9.873, 19.417], [4.22, 6.851, 19.465], [0.223, 3.85, 19.466], [4.227, 0.873, 19.434], [7.417, 6.861, 20.479], [3.396, 3.868, 20.498], [7.405, 0.888, 20.422], [3.401, 9.882, 20.406], [5.764, 4.896, 20.788], [1.758, 1.893, 20.782], [5.769, 10.926, 20.692], [1.753, 7.901, 20.713], [0.979, 10.951, 21.617], [4.997, 7.892, 21.695], [0.961, 4.908, 21.743], [4.99, 1.912, 21.698], [7.356, 8.987, 22.028], [3.284, 5.99, 22.098], [7.346, 2.957, 22.084], [3.348, 11.974, 22.026]]}, "structure_relaxed_in_r2scan": {"lattice_angstrom": [[8.019, 0.0, 0.0], [0.0, 12.029, 0.0], [2.7, -3.313, 38.414]], "species": ["Ge", "Ge", "Ge", "Ge", "Ge", "Ge", "Ge", "Ge", "Ge", "Ge", "Ge", "Ge", "Ti", "Ti", "Ti", "Ti", "Ti", "Ti", "Ti", "Ti", "Ge", "As", "As", "As", "Ti", "As", "Ti", "Ge", "As", "As", "Ga", "Ga", "Ga", "Ga", "Ga", "Ga", "As", "As", "As", "As", "As", "As", "Ga", "Ga", "Ga", "Ga", "Ga", "Ga", "As", "As", "As", "As", "As", "As", "Ga", "Ga", "Ga", "Ga", "Ga", "Ga", "As", "As", "As", "As", "As", "As", "Ga", "Ga", "Ga", "Ga", "Ga", "Ga", "As", "As", "As", "As", "As", "As", "Ga", "Ga", "Ga", "Ga", "Ga", "Ga", "As", "As", "As", "As", "As", "As", "Ga", "Ga", "Ga", "Ga", "Ga", "Ga", "As", "As", "As", "As", "As", "As", "Ga", "Ga", "Ga", "Ga", "Ga", "Ga", "As", "As", "As", "As", "As", "As", "Ga", "Ga", "Ga", "Ga", "Ga", "Ga", "As", "As", "As", "Ti", "Ti", "As", "As", "Ge", "Ge", "Ge", "Ge", "Ti", "Ti", "Ti", "Ti", "Ti", "Ti", "Ti", "Ti", "Ge", "Ge", "Ge", "Ge", "Ge", "Ge", "Ge", "Ge", "Ge", "Ge", "Ge", "Ge", "Ge", "Ge", "Ge", "Ge", "Ti", "Ti", "Ti", "Ti", "Ti", "Ti", "Ti", "Ti", "Ge", "Ge", "Ge", "Ge", "Ge", "Ge", "Ge", "Ge", "Ge", "Ge", "Ge", "Ge", "Ge", "Ge", "Ge", "Ge", "Ti", "Ti", "Ti", "Ti", "Ti", "Ti", "Ti", "Ti", "Ge", "Ge", "Ge", "Ge"], "cartesian_positions_angstrom": [[7.855, 0.25, -15.497], [3.877, 3.261, -15.461], [3.884, 9.238, -15.366], [7.833, 6.263, -15.347], [2.27, 1.238, -15.162], [6.295, 4.193, -15.06], [2.235, 7.201, -15.049], [6.262, 10.189, -14.963], [1.547, 4.336, -14.097], [5.531, 1.487, -14.102], [1.564, 10.263, -14.016], [5.538, 7.404, -13.959], [7.983, 2.294, -13.914], [3.911, 5.345, -13.888], [3.872, 11.387, -13.864], [7.952, 8.348, -13.732], [7.056, 11.514, -12.967], [3.198, 2.128, -12.892], [3.069, 8.188, -12.89], [7.078, 5.124, -12.799], [1.396, 0.386, -12.661], [4.79, 3.837, -12.056], [0.675, 6.782, -11.777], [4.87, 0.312, -11.689], [1.971, 4.335, -11.567], [7.758, 2.922, -11.45], [6.064, 7.734, -11.434], [4.113, 9.977, -11.352], [7.874, 9.823, -11.306], [3.811, 6.333, -11.277], [2.073, 1.901, -10.395], [6.102, 5.391, -10.266], [1.99, 10.007, -10.032], [6.156, 1.813, -9.955], [5.981, 9.932, -9.702], [1.909, 6.321, -9.674], [1.988, 0.072, -8.663], [1.922, 4.028, -8.667], [6.037, 7.747, -8.563], [5.874, 3.812, -8.465], [6.097, 11.96, -8.393], [2.0, 8.239, -8.319], [7.964, 3.986, -7.159], [3.973, 0.037, -7.142], [3.871, 4.054, -7.115], [4.09, 8.016, -7.077], [7.952, 8.016, -7.053], [0.102, 0.01, -7.056], [3.98, 2.029, -5.692], [3.997, 6.022, -5.658], [4.022, 10.053, -5.688], [8.034, 2.023, -5.67], [8.015, 5.983, -5.681], [8.02, 10.026, -5.65], [6.015, 10.024, -4.253], [6.015, 2.005, -4.253], [6.015, 6.015, -4.253], [2.005, 10.024, -4.253], [2.005, 2.005, -4.253], [2.005, 6.015, -4.253], [6.015, 0.0, -2.835], [6.015, 4.01, -2.835], [6.015, 8.019, -2.835], [2.005, 12.029, -2.835], [2.005, 4.01, -2.835], [2.005, 8.019, -2.835], [0.0, 8.019, -1.418], [0.0, 0.0, -1.418], [0.0, 4.01, -1.418], [4.01, 8.019, -1.418], [4.01, 0.0, -1.418], [4.01, 4.01, -1.418], [0.0, 10.024, 0.0], [0.0, 2.005, 0.0], [0.0, 6.015, 0.0], [4.01, 10.024, 0.0], [4.01, 2.005, 0.0], [4.01, 6.015, 0.0], [2.005, 6.015, 1.418], [2.005, 10.024, 1.418], [2.005, 2.005, 1.418], [6.015, 6.015, 1.418], [6.015, 10.024, 1.418], [6.015, 2.005, 1.418], [2.005, 8.019, 2.835], [2.005, 12.029, 2.835], [2.005, 4.01, 2.835], [6.015, 8.019, 2.835], [6.015, 12.029, 2.835], [6.015, 4.01, 2.835], [4.01, 4.01, 4.253], [4.01, 8.019, 4.253], [4.01, 0.0, 4.253], [8.019, 4.01, 4.253], [8.019, 8.019, 4.253], [8.019, 0.0, 4.253], [3.987, 5.983, 5.718], [4.027, 10.043, 5.691], [4.036, 2.016, 5.689], [7.965, 5.977, 5.669], [8.002, 10.027, 5.617], [8.05, 2.044, 5.672], [1.959, 10.092, 7.022], [6.066, 10.012, 7.102], [1.924, 5.943, 7.097], [6.052, 2.115, 7.114], [2.036, 2.052, 7.12], [6.004, 5.893, 7.17], [1.802, 8.052, 8.321], [6.242, 0.084, 8.46], [5.938, 7.952, 8.475], [1.781, 0.036, 8.479], [1.966, 3.988, 8.649], [6.02, 3.964, 8.773], [4.016, 11.964, 9.32], [3.788, 8.016, 9.651], [7.915, 7.994, 9.894], [3.828, 4.248, 10.248], [7.784, 0.714, 10.372], [0.23, 3.648, 10.433], [4.204, 10.071, 10.755], [0.569, 6.027, 11.221], [3.904, 1.454, 11.345], [1.988, 11.823, 11.456], [5.816, 3.057, 11.457], [0.066, 9.96, 11.411], [3.046, 6.574, 11.464], [5.89, 6.711, 12.517], [2.21, 9.441, 12.487], [6.038, 0.601, 12.526], [1.991, 3.655, 12.627], [0.197, 1.925, 12.746], [4.214, 4.857, 12.945], [0.155, 7.799, 12.993], [4.227, 10.906, 13.072], [7.527, 4.896, 13.759], [3.52, 1.804, 13.89], [7.444, 10.841, 13.893], [3.472, 7.772, 13.936], [5.802, 8.88, 13.972], [5.877, 2.923, 14.081], [1.794, 11.912, 14.09], [1.851, 5.819, 14.237], [1.032, 2.903, 15.11], [5.104, 5.919, 15.137], [1.04, 8.916, 15.147], [5.092, 11.93, 15.234], [7.471, 0.886, 15.482], [3.483, 3.864, 15.516], [7.487, 6.825, 15.517], [3.452, 9.862, 15.532], [6.655, 9.85, 16.395], [2.657, 6.858, 16.502], [6.675, 3.878, 16.466], [2.634, 0.888, 16.439], [5.026, 7.89, 16.802], [1.032, 4.878, 16.81], [5.036, 1.918, 16.797], [1.024, 10.925, 16.757], [0.239, 1.892, 17.768], [4.248, 10.918, 17.778], [0.248, 7.892, 17.778], [4.261, 4.887, 17.796], [6.65, 11.916, 18.091], [2.616, 8.92, 18.116], [6.626, 5.922, 18.13], [2.617, 2.913, 18.126], [5.828, 8.923, 19.056], [1.821, 5.906, 19.082], [5.84, 2.927, 19.075], [1.817, 11.937, 19.066], [0.196, 9.911, 19.398], [4.22, 6.902, 19.439], [0.219, 3.9, 19.429], [4.226, 0.918, 19.393], [7.444, 6.918, 20.418], [3.42, 3.925, 20.441], [7.44, 0.938, 20.374], [3.441, 9.938, 20.367], [5.806, 4.931, 20.745], [1.806, 1.928, 20.733], [5.82, 10.963, 20.669], [1.797, 7.937, 20.679], [1.038, 10.97, 21.617], [5.057, 7.926, 21.687], [1.034, 4.943, 21.707], [5.046, 1.938, 21.671], [7.458, 8.994, 22.041], [3.388, 5.994, 22.084], [7.427, 2.984, 22.074], [3.422, 12.005, 22.028]]}}], "notes_on_the_results": {"notes": ["in cell 1 the two interfaces together are rich in the semiconductor's anions, as the search could choose among a face's endings and add atoms; a real contact with fewer to draw on could have another barrier", "the chemical potentials given are in the middle of the range that the two crystals allow; the search could add or remove atoms at those, as if from a reservoir, and the interface energy includes what that gained; had the two crystals been their only source, with pure elements left over, the same cells would give about 1.5 J/m², or less if those elements reacted in turn", "the calculated gap is 0.2 to 0.4 eV narrower than the measured one"]}, "run_times": ["structure search with the learned potential PET-MAD, 4 runs (130 to 206 atoms): 684 to 940 s each on 16 vCPUs (AMD EPYC, Intel Xeon).", "r²SCAN relaxation in our DFT code (191 atoms): 149 s on 60 vCPUs (AMD EPYC).", "r²SCAN single point in our DFT code (191 atoms): 330 s on 60 vCPUs (AMD EPYC)."]}